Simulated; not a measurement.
{"formula": "TaWS4", "space_group": "Cmm2", "property": "relaxed structure and formation energy", "method": {"name": "r²SCAN+rVV10", "program": "our DFT code", "known_error": "On layered crystals in our tests, it missed measured formation enthalpies by 0.08 eV per atom and volumes by 1.9% on average. Its competing phases and elements may have used any of our builds. Put on one zero, their energies agreed within 0.13 meV per atom in nine of ten, but about one magnetic run in fifty ended in another state."}, "notes": ["A learned potential took the relaxation's first steps, and DFT finished it. No distortion of lower symmetry was looked for, except any that an order of spins or orbitals brings, so the crystal may be unstable against one.", "The values with spin–orbit coupling rest on a further run, with no atom moved. All the others leave it out. In our tests on six compounds, our DFT code and VASP differed by 0.01 eV per atom on average in the coupling's effect on the formation energy.", "The hull is built from a list of measured and predicted phases of these elements, in the same method. Most of those were relaxed by a learned potential and then loosely by DFT, which in a few left the potential's cell as it was.", "In our tests the cohesive energies of 22 transition metals missed by 0.4 eV per atom on average, and a compound carries its elements' errors in proportion.", "The states at the Fermi level are averaged over about 0.1 eV.", "A label such as S1 counts that element's sites, in the structure's order.", "The formation energy is relative to bcc Ta, bcc W and orthorhombic S₈.", "Our list of phases has no other structure of this formula, so none was compared."], "caution": "Some of these results are doubtful; see the notes after them.", "structure": {"cell": {"a": 3.26, "b": 12.374, "c": 5.64}, "sites": [["Ta", "2a", 0, 0, 0], ["W", "2b", 0, 0.5, 0.4926], ["S", "4e", 0, 0.1237, 0.6577], ["S", "4e", 0, 0.374, 0.1657]], "relaxed_in": "r²SCAN+rVV10", "before_relaxation": {"source": "a calculated one from the Open Quantum Materials Database", "space_group": "Cmm2", "cell": {"a": 3.269, "b": 13.301, "c": 5.677}, "sites": [["Ta", "2a", 0, 0, 0], ["W", "2b", 0, 0.5, 0.4935], ["S", "4e", 0, 0.1157, 0.6573], ["S", "4e", 0, 0.3822, 0.1668]]}}, "values": {"formation_energy_eV_per_atom": -1.046, "energy_above_hull_meV_per_atom": 17, "cohesive_energy_eV_per_atom": 5.89, "band_gap_eV": 0.0, "states_at_fermi_level_per_eV_per_atom": 0.33, "unenhanced_sommerfeld_coefficient_mJ_per_K2_per_mol_of_atoms": 0.78, "density_g_per_cm3": 7.2, "volume_Å3_per_atom": 18.96, "magnetic_order": "none", "formation_energy_with_spin_orbit_eV_per_atom": -1.034, "band_gap_with_spin_orbit_eV": 0.0, "states_at_fermi_level_with_spin_orbit_per_eV_per_atom": 0.35, "dimensions_of_bonding": 2, "is_polar": true, "nearest_neighbours_Å": {"W–S": 2.41, "Ta–S": 2.44}, "neighbours": {"Ta": "6 S (4 at 2.44 and 2 at 2.46 Å), 4 W (2 at 3.22 and 2 at 3.29 Å) and 2 Ta at 3.26 Å [TaS₆ trigonal prism]", "W": "6 S (2 at 2.41 and 4 at 2.42 Å), 4 Ta (2 at 3.22 and 2 at 3.29 Å) and 2 W at 3.26 Å [WS₆ trigonal prism]", "S1": "2 W at 2.42 Å and 1 Ta at 2.46 Å", "S2": "1 W at 2.41 Å and 2 Ta at 2.44 Å"}, "lowest_mixture_of_other_formulas": [{"formula": "TaS2", "space_group": "P6_3/mmc", "share_of_atoms": 0.5, "formation_energy_eV_per_atom": -1.209, "structure_is_from": "the Materials Project"}, {"formula": "WS2", "space_group": "P6_3/mmc", "share_of_atoms": 0.5, "formation_energy_eV_per_atom": -0.916, "structure_is_from": "the Materials Project"}], "energy_above_that_mixture_meV_per_atom": 17}, "notes_on_the_results": {"notes": ["In a separate calculation of its elastic constants at 0 K, a strain lowered the structure's energy, so it came out mechanically unstable. These values are for it undistorted.", "Through its 6 S, Ta shares edges with 2 Ta and 4 W. Through its 6 S, W shares edges with 4 Ta and 2 W.", "The strongest bonds, judged by their lengths, form layers, and the shortest contact between those is S–S at 3.47 Å.", "No lower state came from starting with parallel or opposed spins. The first, coarse run had moments, which died in the relaxation."]}, "run_times": {"relaxation_and_ground_state": ["The learned potential PET-MAD, first guess at the structure, which DFT may not use (6 atoms): 11 s on 4 vCPUs (AMD EPYC).", "Our DFT code, r²SCAN+rVV10 single point, 7 runs (6 atoms): from 9 s (400 k-points, light settings) to 18 s (360 k-points, spin-polarised, light settings) on 4 vCPUs (AMD EPYC), summing to 91 s.", "Our DFT code, r²SCAN+rVV10 single point, 4 runs (12 atoms, spin-polarised, light settings): from 11 s to 16 s (both of those: 200 k-points) on 16 vCPUs (AMD EPYC), summing to 52 s.", "Our DFT code, r²SCAN+rVV10 relaxation, 3 runs (6 atoms): from 14 s (750 k-points, 5 steps) to 18 s (360 k-points, spin-polarised, 8 steps) on 16 vCPUs (AMD EPYC), summing to 49 s.", "Our DFT code, r²SCAN+rVV10 single point with band energies (6 atoms, 384 k-points, bands at 330 k-points): 9 s on 16 vCPUs (AMD EPYC).", "Our DFT code, r²SCAN+rVV10 single point with density of states (6 atoms, 162 k-points, 1,296-point k-mesh for the density of states): 11 s on 4 vCPUs (AMD EPYC).", "Our DFT code, r²SCAN+rVV10+SOC single point with density of states (6 atoms, 162 k-points, 1,296-point k-mesh for the density of states): 18 s on 16 vCPUs (AMD EPYC).", "Together these used 42 vCPU-minutes."]}}